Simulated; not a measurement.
{"formula": "Sc3Co4Si4", "space_group": "Immm", "property": "magnetic ground state among collinear orders", "method": {"name": "r²SCAN", "program": "dft", "known_error": "On metals of V to Ni other than oxides and halides in our tests, it told rightly whether a magnet has a net moment or is an antiferromagnet in 82 of 96, made strong magnets' net moments 14% too large on average, and gave moments to 13 of 22 that have no magnetic order. Its competing phases and elements may have used any of our builds. Put on one zero, their energies agreed within 0.13 meV per atom in nine of ten, but about one magnetic run in fifty ended in another state."}, "notes": ["The moments are spins alone, and a site's is that within a sphere whose radius is about 0.4 of its atom's shortest bond.", "A label such as Sc2 counts that element's sites, in the structure's order.", "r²SCAN puts the magnetic metals Cr, Fe and Co too low in energy beside many of their compounds, so one that has been made can seem unstable, most of all where that element is among its competing phases.", "Plain r²SCAN's moments in the antiferromagnetic metals that we tested were about right where the measured ones are large, but 1 to 2 μB too high where those are about 2 μB or less. Plain r²SCAN also gives moments, small or large, to many metals that have no magnetic order."], "caution": "Some of these results are doubtful; see the notes after them.", "structure": {"cell": {"a": 3.87, "b": 6.403, "c": 12.581}, "sites": [["Sc", "2a", 0, 0, 0], ["Sc", "4j", 0.5, 0, 0.3744], ["Co", "8l", 0, 0.3132, 0.3244], ["Si", "4h", 0, 0.189, 0.5], ["Si", "4i", 0, 0, 0.223]], "relaxed_in": "r²SCAN", "starting_structure": "a calculated one from the Alexandria database"}, "values": {"magnetic_order": "antiferromagnetic", "kind_of_order_is_decided_in_this_method": true, "net_moment_μB_per_formula_unit": 0.0, "site_moments_μB": {"Sc2": [0.03, -0.03], "Co": [1.12, -1.12]}, "list_of_orders": [{"order": "the ground state's order (spins opposed in none of the Co–Co pairs at 2.39 Å, half at 2.81 Å and all at 4.42 Å)", "energy_meV_per_magnetic_atom": -38}, {"order": "spins opposed in none of the Co–Co pairs at 2.39 Å, none at 2.81 Å and all at 4.42 Å", "energy_meV_per_magnetic_atom": -19.4}, {"order": "spins opposed in none of the Co–Co pairs at 2.39 Å, all at 2.81 Å and all at 4.42 Å", "energy_meV_per_magnetic_atom": -0.8}, {"order": "parallel spins (0.9 μB on Co)", "energy_meV_per_magnetic_atom": 0}, {"order": "spins opposed in all of the Co–Co pairs at 2.39 Å, none at 2.81 Å and all at 4.42 Å (0.7 μB on Co)", "energy_meV_per_magnetic_atom": 17.3}]}, "ground_state": {"method": "r²SCAN", "program": "dft", "energy_above_hull_meV_per_atom": 62}, "notes_on_the_results": {"notes": ["By their coarse meshes of k-points, the list's energies can be several meV off.", "Spins are parallel out to 2.39 Å, and opposed in half of the Co–Co pairs at 2.81 Å and in all at 3.87 Å.", "This is the lowest state found from 26 collinear starts. The list's distances and energies, per Co, are from rougher runs with fewer k-points, on one structure close to the final one. With the two compared states relaxed and with the full k-points, this state lies 29 meV per Co below parallel spins."]}}